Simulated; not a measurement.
{"series": "The ions of Hf(OMe)₄₋ₙ(SMe)ₙ, in the gas", "what_changes": "the number of OMe ligands that SMe replaces, n", "about": "These values are gathered from the members' own records, and the series may have further members that aren't given here. A pair of members is compared in the methods that have both. The methods disagree on it if two put it in opposite orders, each by more than any stated margin, and it's otherwise too close to tell if one is within that margin. Signs are counted likewise. A percentage is null where the mean size is within the margin. Agreement between methods doesn't show that they're right.", "quantities": [{"quantity": "the vertical ionisation energy, in eV", "methods_and_checks": ["Single points in PySCF, in a triple-zeta basis with diffuse functions (quadruple zeta for CCSD(T)), on ωB97X-D3(BJ) structures, with a shared spin–orbit shift and, unless the value is vertical, zero-point energy. A member may never have been made. The check that follows covers only the members that are marked as within it. On 24 measured vertical ionisation energies of transition metals' compounds (d⁰ and d¹⁰ halides and oxides, metallocenes and two carbonyls), ωB97M-V is off by a mean of 0.22 eV (2.3%), which passes the limit of 5% that was set beforehand, as do its trends."], "members": [{"member": "Hf(OMe)4", "ωB97M-V": 9.69, "PBE0-D3(BJ)": 9.04, "r²SCAN-D4": 8.54, "B2GP-PLYP-D3(BJ)": 9.45}, {"member": "Hf(OMe)3(SMe)", "ωB97M-V": 8.46, "PBE0-D3(BJ)": 8.27, "r²SCAN-D4": 8.08, "B2GP-PLYP-D3(BJ)": 8.37}, {"member": "Hf(SMe)4", "ωB97M-V": 8.86, "PBE0-D3(BJ)": 8.4, "r²SCAN-D4": 8.12, "B2GP-PLYP-D3(BJ)": 8.67}], "agreement": {"margin": 0.05, "all methods": {"on_each_member's_sign": {"agree": 3, "disagree": 0}, "on_each_pair's_order": {"agree": 2, "disagree": 0, "too_close_to_tell": 1}}, "PBE0-D3(BJ) against ωB97M-V": {"on_each_member's_sign": {"agree": 3, "disagree": 0}, "on_each_pair's_order": {"agree": 3, "disagree": 0}, "mean_difference": -0.433, "mean_absolute_difference_as_percent_of_the_mean_size": 4.8, "mean_absolute_difference_in_changes_between_members_as_percent_of_their_mean_size": 37.4}, "r²SCAN-D4 against ωB97M-V": {"on_each_member's_sign": {"agree": 3, "disagree": 0}, "on_each_pair's_order": {"agree": 2, "disagree": 0, "too_close_to_tell": 1}, "mean_difference": -0.757, "mean_absolute_difference_as_percent_of_the_mean_size": 8.4, "mean_absolute_difference_in_changes_between_members_as_percent_of_their_mean_size": 62.6}, "B2GP-PLYP-D3(BJ) against ωB97M-V": {"on_each_member's_sign": {"agree": 3, "disagree": 0}, "on_each_pair's_order": {"agree": 3, "disagree": 0}, "mean_difference": -0.173, "mean_absolute_difference_as_percent_of_the_mean_size": 1.9, "mean_absolute_difference_in_changes_between_members_as_percent_of_their_mean_size": 12.2}}}, {"quantity": "the adiabatic ionisation energy, in eV", "methods_and_checks": ["Single points in PySCF, in a triple-zeta basis with diffuse functions (quadruple zeta for CCSD(T)), on ωB97X-D3(BJ) structures, with a shared spin–orbit shift and, unless the value is vertical, zero-point energy. A member may never have been made. Each ion has the lowest form that any start reached. Other isomers weren't searched for, and may lie lower. The check that follows covers only the members that are marked as within it. On 23 measured adiabatic ionisation energies of transition metals' compounds (small oxides, carbonyls, Cp compounds and three monofluorides), ωB97M-V is off by a mean of 0.22 eV (2.9%), which passes the limit of 5% that was set beforehand, as do its trends."], "members": [{"member": "Hf(OMe)4", "note": "In r²SCAN-D4 the adiabatic ionisation energy is above the vertical one, by up to 0.23 eV in electronic energy, which a method's own lowest structures and states couldn't give. These are single points on ωB97X-D3(BJ)'s, so at least one of the two values is poor there.", "ωB97M-V": 9.12, "PBE0-D3(BJ)": 8.94, "r²SCAN-D4": 8.75, "B2GP-PLYP-D3(BJ)": 9.17}, {"member": "Hf(OMe)3(SMe)", "ωB97M-V": 8.01, "PBE0-D3(BJ)": 7.89, "r²SCAN-D4": 7.83, "B2GP-PLYP-D3(BJ)": 7.92}, {"member": "Hf(SMe)4", "ωB97M-V": 8.25, "PBE0-D3(BJ)": 8.0, "r²SCAN-D4": 7.94, "B2GP-PLYP-D3(BJ)": 8.16}], "agreement": {"margin": 0.05, "all methods": {"on_each_member's_sign": {"agree": 3, "disagree": 0}, "on_each_pair's_order": {"agree": 3, "disagree": 0}}, "PBE0-D3(BJ) against ωB97M-V": {"on_each_member's_sign": {"agree": 3, "disagree": 0}, "on_each_pair's_order": {"agree": 3, "disagree": 0}, "mean_difference": -0.183, "mean_absolute_difference_as_percent_of_the_mean_size": 2.2, "mean_absolute_difference_in_changes_between_members_as_percent_of_their_mean_size": 11.7}, "r²SCAN-D4 against ωB97M-V": {"on_each_member's_sign": {"agree": 3, "disagree": 0}, "on_each_pair's_order": {"agree": 3, "disagree": 0}, "mean_difference": -0.287, "mean_absolute_difference_as_percent_of_the_mean_size": 3.4, "mean_absolute_difference_in_changes_between_members_as_percent_of_their_mean_size": 17.1}, "B2GP-PLYP-D3(BJ) against ωB97M-V": {"on_each_member's_sign": {"agree": 3, "disagree": 0}, "on_each_pair's_order": {"agree": 3, "disagree": 0}, "mean_difference": -0.0433, "mean_absolute_difference_as_percent_of_the_mean_size": 0.9, "mean_absolute_difference_in_changes_between_members_as_percent_of_their_mean_size": 12.6}}}, {"quantity": "the adiabatic electron affinity, in eV", "methods_and_checks": ["Single points in PySCF, in a triple-zeta basis with diffuse functions (quadruple zeta for CCSD(T)), on ωB97X-D3(BJ) structures, with a shared spin–orbit shift and, unless the value is vertical, zero-point energy. A member may never have been made. Each ion has the lowest form that any start reached. Other isomers weren't searched for, and may lie lower. The check that follows covers only the members that are marked as within it. On 36 measured adiabatic electron affinities of transition metals' compounds (mostly oxides and carbonyls, with only two halides), ωB97M-V is off by a mean of 0.20 eV (9.8%), which passes the limit of 12% that was set beforehand, as do its trends."], "members": [{"member": "Hf(OMe)4", "note": "In ωB97M-V the anion lies above the neutral and a free electron, so it's at best metastable.", "ωB97M-V": -0.78, "PBE0-D3(BJ)": -0.71, "r²SCAN-D4": -0.61, "B2GP-PLYP-D3(BJ)": -0.82, "CCSD(T)": -0.72}, {"member": "Hf(OMe)3(SMe)", "note": "In ωB97M-V the anion lies above the neutral and a free electron, so it's at best metastable.", "ωB97M-V": -0.37, "PBE0-D3(BJ)": -0.32, "r²SCAN-D4": -0.26, "B2GP-PLYP-D3(BJ)": -0.42}, {"member": "Hf(SMe)4", "ωB97M-V": 1.02, "PBE0-D3(BJ)": 1.04, "r²SCAN-D4": 1.05, "B2GP-PLYP-D3(BJ)": 0.91}], "agreement": {"margin": 0.05, "all methods": {"on_each_member's_sign": {"agree": 3, "disagree": 0}, "on_each_pair's_order": {"agree": 3, "disagree": 0}}, "PBE0-D3(BJ) against ωB97M-V": {"on_each_member's_sign": {"agree": 3, "disagree": 0}, "on_each_pair's_order": {"agree": 3, "disagree": 0}, "mean_difference": 0.0467, "mean_absolute_difference_as_percent_of_the_mean_size": 6.5, "mean_absolute_difference_in_changes_between_members_as_percent_of_their_mean_size": 2.8}, "r²SCAN-D4 against ωB97M-V": {"on_each_member's_sign": {"agree": 3, "disagree": 0}, "on_each_pair's_order": {"agree": 3, "disagree": 0}, "mean_difference": 0.103, "mean_absolute_difference_as_percent_of_the_mean_size": 14.3, "mean_absolute_difference_in_changes_between_members_as_percent_of_their_mean_size": 7.8}, "B2GP-PLYP-D3(BJ) against ωB97M-V": {"on_each_member's_sign": {"agree": 3, "disagree": 0}, "on_each_pair's_order": {"agree": 3, "disagree": 0}, "mean_difference": -0.0667, "mean_absolute_difference_as_percent_of_the_mean_size": 9.2, "mean_absolute_difference_in_changes_between_members_as_percent_of_their_mean_size": 3.9}}}, {"quantity": "the peak of the total cross section for ionisation by electrons, in Å²", "methods_and_checks": ["The binary-encounter-Bethe (BEB) model, on PySCF's Hartree–Fock orbitals with its threshold moved to DFT's ionisation energy, or on G₀W₀'s levels from ωB97X-D3(BJ). Both have core potentials beyond Ne. On 1 measured peak cross section of a transition metal's compound, BEB on Hartree–Fock's levels is off by 0.30 Å² (2.0%), but that is too few to judge."], "members": [{"member": "Hf(OMe)4", "BEB on Hartree–Fock's levels": 21.5, "BEB on G₀W₀'s levels": 24.3}, {"member": "Hf(OMe)3(SMe)", "BEB on Hartree–Fock's levels": 23.1, "BEB on G₀W₀'s levels": 26.6}, {"member": "Hf(SMe)4", "BEB on Hartree–Fock's levels": 30.1, "BEB on G₀W₀'s levels": 34.1}], "agreement": {"BEB on G₀W₀'s levels against BEB on Hartree–Fock's levels": {"on_each_member's_sign": {"agree": 3, "disagree": 0}, "on_each_pair's_order": {"agree": 3, "disagree": 0}, "mean_difference": 3.43, "mean_absolute_difference_as_percent_of_the_mean_size": 13.8, "mean_absolute_difference_in_changes_between_members_as_percent_of_their_mean_size": 14.0}}}, {"quantity": "the mean static electronic polarisability, in Å³", "methods_and_checks": ["ωB97M-V without its VV10 term, in PySCF, with all electrons in x2c-TZVPPall and diffuse functions. The polarisability is the electronic part alone, from the dipole in small static fields. The check that follows covers only the members that are marked as within it. On 16 measured polarisabilities (of hydrides, halides, three metallocenes and OsO4), ωB97M-V is off by a mean of 0.31 Å³ (3.6%), which passes the limit of 6% that was set beforehand, as do its trends."], "members": [{"member": "Hf(OMe)4", "ωB97M-V": 16.7}, {"member": "Hf(OMe)3(SMe)", "ωB97M-V": 19.2}, {"member": "Hf(SMe)4", "ωB97M-V": 26.3}]}]}